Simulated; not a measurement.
{"fragment": "SiH3N(CH3)2", "formula": "SiC2H9N", "covered_by": "PF3*, 3 in the cell, or 2.9 a nm²", "face": "δ-Ni₂Si(100)", "about": "Part of a network of reactions for the thermal atomic layer deposition of Ni2Si on itself. The slab was cut from the crystal at rev-vdW-DF2's lattice (a = 5.016, b = 3.715, c = 7.040 Å), and is 6.9 Å thick, with its lowest 44% of atoms held and Ni outermost. In rev-vdW-DF2 it had the lowest surface energy, by only 1 to 3%, of 57 endings of 9 low-index faces that aren't polar, each in its smallest cell, at chemical potentials midway between those of the film's equilibria with its two neighbouring solids. In rev-vdW-DF2's tests of this slab with Cl, CO and an adatom, a finer k-mesh than the energies' moved an energy of adsorption by up to 0.007 eV (0.5%), a wider cell (where the site was the same) by 0.009 eV (0.7%), and more held layers by 0.07 eV (5.0%), where the percentages are of those energies' mean size. The film is taken to be this form of the crystal, though it may grow in another, or be amorphous.", "method": "Plane-wave PAW DFT in our DFT code. rev-vdW-DF2 made the structures and vibrations, from starts that learned potentials proposed, and r²SCAN+rVV10, optB88-vdW and RPBE are single points on those structures. optB88-vdW is close kin to rev-vdW-DF2, so their agreement shows little. RPBE has no dispersion, so it binds large fragments too weakly, to the slab and to each other. A star marks what is adsorbed. Energies are electronic, with no zero-point energy unless they say so. PET-MAD ran with D3 dispersion. The slab is Ni48Si24, with its lowest 32 atoms held, in a cell of 1.05 nm² by 27.5 Å, with a dipole correction. Its k-mesh is 2×2 shifted for structures and 3×3 for energies, which are extrapolated from a Gaussian smearing of 0.2 eV. Each energy had a search for lower electronic states. rev-vdW-DF2's also tested for a magnet, and the other methods have spin only where it found one. In a bond or a structure the slab's atoms are marked (s) and the layer's (l), and z is from the slab's highest atom under the layer alone. Atoms count as bonded within 1.22 times the sum of their covalent radii plus 0.1 Å, and hollows of different stacking aren't told apart. Wavenumbers are with the slab held still, so by the reduced mass the stretch of a bond to one of its atoms is too low, by up to about half where that atom is much the lighter. The layer is held still too, so the stretch of a heavy atom's bond to one of its light atoms can be several times too low. The layer's copies are spectators, and whatever the equation names is added to them. Every structure has that same count, which stay whole on the slab but are arranged anew, and its energy is taken against the layer alone, as its own search arranged it, which needn't be the lowest way. What is added can squeeze the spectators into the rest of a small cell, which can cost more than on a wide face at this coverage. Only a metal atom that is added, bare or in a complex, may bond to spectators, and not if one of its ligands is their like. Any other bond to one counts as another species, and so as another step. Whether such a layer would form, or last at a process's temperature, isn't tested here.", "the_layer_alone_in_rev-vdW-DF2": {"copies_by_their_bonds": {"P to 1 Ni": 3}}, "known_errors": ["Against 9 binding energies of H, O and small molecules on Ru, Rh and Ir, derived from measurements, the mean absolute error was 0.33 eV (29% of the mean size) in rev-vdW-DF2, 0.49 (43%) in r²SCAN+rVV10, 0.33 (29%) in optB88-vdW and 0.29 (25%) in RPBE. In rev-vdW-DF2, all of them were too strong. RPBE's error is mostly that of NH₃ and two alkanes, which it binds too weakly or not at all. In rev-vdW-DF2, 7 differences between them of over 0.2 eV (0.61 on average) were 25% off, and 100% had the right sign. So rev-vdW-DF2 missed our pass mark (0.2 eV and 25%, with differences under 50% off and 85% right in sign). Trends between faces are barely tested. No measured case had a halogen, a precursor or a large ligand, or was on Mo or a compound.", "That check is of clean faces. Among spectators only two values were checked, water's binding among O on Ru and CO's barrier to burning among O on Rh (with 0.44 of a layer, against the measured 0.5), and the mean absolute error was 0.18 eV (20% of the mean size) in rev-vdW-DF2, 0.33 (37%) in r²SCAN+rVV10, 0.18 (21%) in optB88-vdW and 0.27 (30%) in RPBE. These are too few for a pass.", "A lower arrangement may exist. A fragment that is no step's reactant has seldom had such a start.", "Of 161 random states and tops on covered faces, a search twice as long from another seed found one lower by over 0.1 eV for 29 (18%), by 1.12 eV at most, and only a higher one for 25. It found one for 1 of the 2 that had none.", "In 14 random cases with no spin in the narrower cells, VASP's r²SCAN+rVV10 gave the saddles' heights over their two ends within 0.008 eV of this program's on average (1.0% of their mean size), and 0.04 eV at worst."], "search": "The learned potential PET-MAD relaxed 56 starts, and then 32 changes to the lowest. The starts brought the free molecule down onto the layer or into a hole in it, or took its poses from the clean face, so a lower form may lie behind a barrier. One more had DFT's state on the clean face, held while the spectators settled. Some were set aside, as a spectator broke up (8 starts); it broke up (7 starts). Another learned potential relaxed the lowest again. DFT relaxed 7 of the proposed structures.", "reaction": "SiH3N(CH3)2(g) → SiH3N(CH3)2*", "its_energy_eV": {"covered": {"rev-vdW-DF2": -1.98, "r²SCAN+rVV10": -2.19, "optB88-vdW": -2.01, "RPBE": -0.49, "range": "1.70 eV, 102% of their mean size (0.21 eV without RPBE)", "signs": "agree"}, "clean": {"rev-vdW-DF2": -2.26, "r²SCAN+rVV10": -2.56, "optB88-vdW": -2.16, "RPBE": -1.14}}, "rise_from_the_clean_face_eV": {"rev-vdW-DF2": 0.27, "r²SCAN+rVV10": 0.37, "optB88-vdW": 0.15, "RPBE": 0.65, "range": "0.50 eV, 139% of their mean size (0.22 eV without RPBE)", "signs": "agree"}, "entrance": "PET-MAD pressed the molecule through the layer onto the slab and lifted it off in several ways, and DFT relaxed only the highest point of the lowest one or two, with the height of its centre held and springs that keep its bonds from stretching far, which can raise it. A point whose layer then moved by over 0.8 Å is passed over, so the easiest way in may be lower. It lay 4.8 Å from the slab, and at -0.20 eV against the free molecule in rev-vdW-DF2. So no clear barrier over the gas was seen, but the potential may hide one further in. The layer moved by up to 0.6 Å in that relaxation, so a point further in may lie higher.", "in_rev-vdW-DF2": {"bonded": "N to 1 Ni; Si to 2 Ni and 1 Si; H to 1 Ni (×2)", "bonded_on_the_clean_face": "N to 1 Ni; Si to 2 Ni and 1 Si; H to 1 Ni (×2)", "bonds_to_the_slab_Å": {"N5–Ni(s)": [2.11], "Si10–Ni(s)": [2.22, 2.35], "Si10–Si(s)": [2.9], "H11–Ni(s)": [1.55], "H12–Ni(s)": [1.59]}, "own_bonds_Å": {"C1–N5": 1.49, "N5–C6": 1.49, "N5–Si10": 1.85, "Si10–H11": 1.75, "Si10–H12": 1.73, "Si10–H13": 1.5}, "bader_charge_e": 0.13, "bader_charges_e": {"C1": 0.28, "N5": -1.3, "C6": 0.27, "Si10": 2.17}, "work_function_eV": {"the_layer_alone": 5.45, "with_it": 4.86}, "wavenumbers_cm-1": "105 134 167 173 193 236 254 303 324 371 432 477 485 586 650 793 872 982 992 1026 1074 1090 1137 1196 1380 1406 1411 1435 1440 1453 1556 1715 2129 2889 2908 2952 3017 3028 3092", "to_the_nearest_spectators_Å": ["H9–F(l) 2.17", "H7–F(l) 2.36", "Si10–F(l) 3.42"], "structure_Å": "C1 0.00 0.00 2.33; H2 0.56 -0.07 3.28; H3 0.61 0.55 1.60; H4 -0.92 0.57 2.51; N5 -0.33 -1.36 1.81; C6 -1.15 -2.06 2.84; H7 -2.08 -1.50 3.01; H8 -0.60 -2.13 3.80; H9 -1.40 -3.07 2.49; Si10 1.22 -2.33 1.56; H11 0.51 -3.92 1.42; H12 2.47 -1.20 1.16; H13 1.72 -2.52 2.96; Ni(s) -1.44 -1.28 0.02; Si(s) 0.55 -1.61 -1.17; Ni(s) 2.64 -1.89 -0.26; Ni(s) 0.96 -3.82 -0.06; F(l) -2.15 -5.07 2.13; F(l) -3.47 0.40 3.08; F(l) 2.91 -5.04 2.79"}, "doubts": ["Some of these results are doubtful; see the notes after them."], "notes_on_the_results": {"doubts": ["In rev-vdW-DF2 2 of 7 starts of SiH3N(CH3)2* didn't stay as they were. The lowest of those became SiH2N(CH3)2* + H*, 0.08 eV above the given state, which may be short-lived.", "On PET-MAD 9 of 56 starts of SiH3N(CH3)2* broke up, so it may split where it reaches the slab, as most of those starts put it in a ready hole in the layer. Its state is only the lowest that stayed whole.", "In rev-vdW-DF2 1 of 5 starts of SiH3N(CH3)2* on the clean face didn't stay as they were. The lowest of those became SiH2N(CH3)2* + H*, 0.04 eV below the given state, which may be short-lived.", "On PET-MAD 17 of 112 starts of SiH3N(CH3)2* on the clean face broke up, so it may split as it lands. Its state is only the lowest that stayed whole."]}, "run_times": ["a search for a fragment's layers with the learned potential PET-MAD (120 atoms): 4,139 s on 16 vCPUs (AMD EPYC).", "anneals by molecular dynamics, and relaxations with a learned potential, and not DFT (84 atoms): 119 s on one shared H100.", "relaxations with a learned potential, and not DFT, 2 runs (84 to 97 atoms): 1 to 2 s each on one shared H100.", "rev-vdW-DF2 relaxation of a slab in our DFT code, 12 runs (84 to 97 atoms): 86 to 548 s each on 16 vCPUs (AMD EPYC, Intel Xeon).", "rev-vdW-DF2 single point on a slab in our DFT code, with a search for lower electronic states, 6 runs (84 to 97 atoms): 36 to 391 s each on 16 vCPUs (AMD EPYC).", "a search for a fragment's poses with the learned potential PET-MAD (85 atoms): 817 s on 16 vCPUs (AMD EPYC).", "a search for a fragment's poses among spectators with the learned potential PET-MAD (97 atoms): 1,078 s on 16 vCPUs (AMD EPYC).", "a search for spectators' places around a held fragment with the learned potential PET-MAD (97 atoms): 107 s on 16 vCPUs (AMD EPYC).", "r²SCAN+rVV10 single point on a slab in our DFT code, with a search for lower electronic states, 3 runs (84 to 97 atoms): 188 to 434 s each on 16 vCPUs (AMD EPYC, Intel Xeon).", "optB88-vdW single point on a slab in our DFT code, with a search for lower electronic states, 3 runs (84 to 97 atoms): 66 to 264 s each on 16 vCPUs (AMD EPYC, Intel Xeon).", "RPBE single point on a slab in our DFT code, with a search for lower electronic states, 3 runs (84 to 97 atoms): 38 to 80 s each on 16 vCPUs (AMD EPYC, Intel Xeon).", "rev-vdW-DF2 force constants of an adsorbate by finite differences in our DFT code, 3 runs (97 atoms): 360 to 581 s each on 16 vCPUs (AMD EPYC, Intel Xeon).", "rev-vdW-DF2 relaxation with a molecule's height held in our DFT code, with the learned potential PET-MAD choosing the steps, 2 runs (97 atoms): 125 to 213 s each on 16 vCPUs (AMD EPYC, Intel Xeon)."]}